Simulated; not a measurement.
{"material": "amorphous Ta₀.₆Hf₀.₄O₂.₃ on monolayer MoS₂", "family": "amorphous insulators on monolayer channels", "design": {"channel": "MoS2", "host": "Ta", "guest": "Hf", "share": 0.4, "nitrogen": 0}, "what": "one periodic stack of amorphous Ta₀.₆Hf₀.₄O₂.₃ and monolayer MoS₂, with two interfaces", "formula": "Hf13Mo12Ta20H8O80S24", "method": "A stack is periodic, with one perfect trigonal prismatic sheet of 12 formula units between the two faces of a film of the insulator. The film was melted and quenched alone by the learned potential PET-MAD, with every mass set to 25 u, and four hydrogens on each face, which extra anions balance (two H₂O in an oxide). Restraints kept it within 21 Å, the anions apart, and each hydrogen on an anion near its face. That potential, with D3's dispersion, laid the sheet on the film and set the stack's height. Then r²SCAN+rVV10 relaxed its atoms for up to about eight steps at Γ, and r²SCAN at one other k-point lined up the sheet and the film's middle by the potentials at their atoms. The insulator's edges are medians over 6 cells of the glass alone, which PET-MAD quenched and r²SCAN relaxed. They are from PBE0 with 1/ε∞ of exact exchange, in one snapshot of PET-MAD's zero-point and 300 K vibrations. The sheet is cut from the 2H crystal, as r²SCAN+rVV10 relaxes that. Its edges are the free sheet's in HSE06, each moved as spin–orbit coupling moves r²SCAN's. The code is our DFT code, but for the crystal, the spin–orbit shifts and the glass's ε∞, which are VASP's.", "check_against_measurements": {"summary": "This method failed its check, against 20 barriers for holes by photoemission on MoS₂ and WS₂ of one or more layers. A change of insulator was 1.31 eV off (root mean square), where 0.5 was allowed and predicting no change gives 1.28. The values were 1.0 eV off, and the worst, one each of TiO₂ and ZnO, 2.5 eV. Three changes of channel on silica were 0.95 eV off, against 0.57. Six conduction edges by internal photoemission were from 0.4 eV too low to 1.4 eV too high. These figures are from before hydrogen was tethered to the anions in the melt. The channel's gap, which the barrier for electrons subtracts, is unchecked, as are the density, the permittivity and the bonds.", "properties": {}}, "caveats": ["The barriers rest on the dipoles of the film's faces, which the potential and the assumed amount of hydrogen set, and the standard errors leave that out. The potential feels no long-range field, and nothing keeps a film unpolarised. So a stack's barriers are for the film's middle, between faces whose own can differ by 2 eV. An insulator that is grown on a sheet may meet it quite differently, and its screening of the sheet's gap isn't included.", "A stack has a gap if r²SCAN gives it over 0.3 eV at its one k-point. The others are averaged in, and the mean is unsound if they are the majority.", "By our own rule, a cell is partly crystallised if its cations' strongest Bragg peak is over half a perfect crystal's. Glassy ones have 0.15 to 0.4 of it, and some lie between.", "The hybrid's gaps of these glasses can miss those of real films by about 2 eV either way. Silica's is 9.9 eV against a measured 8.9 (Afanas'ev and Stesmans, 2000).", "The quick quench leaves defects in some films, such as molecules of water, or silicon with under four anions."], "this_stack": {"electron_barrier_ev": 1.055, "hole_barrier_ev": 2.487, "r2scan_gap_at_one_k_point_ev": 2.142}, "mean_of_all_stacks": {"electron_barrier_ev": 1.571, "hole_barrier_ev": 1.972, "percent_with_a_gap": 100.0}, "partly_crystallised": false, "strongest_bragg_peak_of_the_cations": 0.256, "closest_pair_across_without_hydrogen": {"atoms": "S–O", "angstrom": 2.84}, "hydrogens_on_no_anion": 0, "oxygens_with_two_or_more_hydrogens": 0, "quench_ps": 13.8, "structure_from_learned_potential": {"lattice_angstrom": [[11.0, 0.0, 0.0], [-5.5, 9.526, 0.0], [0.0, 0.0, 25.454]], "sites_fractional": [["Mo", 0.1576, 0.6631, 0.0536], ["S", 0.8241, 0.329, 0.9933], ["S", 0.8244, 0.3299, 0.1154], ["Mo", 0.3246, 0.996, 0.0544], ["S", 0.9912, 0.6633, 0.9925], ["S", 0.9917, 0.663, 0.115], ["Mo", 0.1561, 0.1619, 0.055], ["S", 0.8248, 0.8304, 0.9932], ["S", 0.8241, 0.8294, 0.1152], ["Mo", 0.3225, 0.4952, 0.0537], ["S", 0.9906, 0.1623, 0.9937], ["S", 0.9898, 0.163, 0.1158], ["Mo", 0.4908, 0.8299, 0.0535], ["S", 0.1562, 0.4955, 0.9927], ["S", 0.1572, 0.497, 0.115], ["Mo", 0.4905, 0.3286, 0.0544], ["S", 0.1586, 0.9972, 0.9934], ["S", 0.1578, 0.9956, 0.1156], ["Mo", 0.6581, 0.6631, 0.0538], ["S", 0.3215, 0.3273, 0.9941], ["S", 0.3241, 0.3302, 0.1156], ["Mo", 0.8244, 0.9964, 0.0545], ["S", 0.4906, 0.6622, 0.9924], ["S", 0.4897, 0.6621, 0.1134], ["Mo", 0.6579, 0.1629, 0.0545], ["S", 0.3242, 0.8304, 0.9928], ["S", 0.3243, 0.829, 0.1149], ["Mo", 0.8254, 0.4961, 0.0541], ["S", 0.4912, 0.1623, 0.9935], ["S", 0.4912, 0.1627, 0.1156], ["Mo", 0.9914, 0.8295, 0.0541], ["S", 0.6586, 0.4962, 0.9936], ["S", 0.6584, 0.4967, 0.1151], ["Mo", 0.9902, 0.329, 0.0543], ["S", 0.6589, 0.9975, 0.9931], ["S", 0.6571, 0.9957, 0.1153], ["O", 0.0813, 0.8299, 0.5118], ["O", 0.2647, 0.1251, 0.8413], ["Ta", 0.6493, 0.6832, 0.4296], ["O", 0.6335, 0.5179, 0.2723], ["O", 0.7228, 0.3147, 0.3004], ["Ta", 0.061, 0.3596, 0.6543], ["O", 0.5129, 0.9596, 0.3813], ["Hf", 0.0072, 0.4956, 0.7768], ["O", 0.4655, 0.6689, 0.451], ["O", 0.7863, 0.7808, 0.4962], ["Ta", 0.6392, 0.173, 0.7482], ["O", 0.5146, 0.485, 0.7072], ["Ta", 0.8757, 0.3001, 0.3258], ["O", 0.3586, 0.4661, 0.2895], ["O", 0.3801, 0.2923, 0.6156], ["O", 0.6212, 0.2249, 0.6805], ["O", 0.0944, 0.2427, 0.6029], ["O", 0.8942, 0.6219, 0.4623], ["Hf", 0.0027, 0.5956, 0.4036], ["O", 0.7109, 0.8168, 0.307], ["Ta", 0.7484, 0.8631, 0.5697], ["O", 0.9548, 0.6098, 0.5739], ["O", 0.5338, 0.7005, 0.2223], ["O", 0.6063, 0.4798, 0.8097], ["O", 0.2171, 0.836, 0.862], ["Hf", 0.2385, 0.5515, 0.3219], ["O", 0.6284, 0.0841, 0.4776], ["O", 0.9103, 0.4284, 0.6648], ["Ta", 0.9592, 0.8089, 0.7254], ["Ta", 0.8313, 0.0073, 0.7092], ["O", 0.0488, 0.0414, 0.462], ["O", 0.4485, 0.7136, 0.3258], ["Ta", 0.4299, 0.2651, 0.4196], ["O", 0.0685, 0.2122, 0.8617], ["O", 0.9404, 0.0492, 0.7726], ["Ta", 0.6301, 0.9318, 0.3298], ["O", 0.2654, 0.0017, 0.6411], ["O", 0.5042, 0.6552, 0.7705], ["Ta", 0.857, 0.5525, 0.6457], ["Hf", 0.0264, 0.7513, 0.8356], ["Ta", 0.528, 0.8842, 0.4591], ["O", 0.9133, 0.1938, 0.6803], ["O", 0.1077, 0.5659, 0.4673], ["Hf", 0.0493, 0.1495, 0.526], ["Ta", 0.9816, 0.8518, 0.4519], ["O", 0.4686, 0.346, 0.8972], ["O", 0.1221, 0.0451, 0.573], ["O", 0.0438, 0.4091, 0.2895], ["O", 0.4363, 0.2896, 0.336], ["O", 0.8399, 0.7267, 0.7934], ["O", 0.8477, 0.0401, 0.5369], ["Hf", 0.2645, 0.4872, 0.4586], ["O", 0.5402, 0.2101, 0.8018], ["Ta", 0.116, 0.5943, 0.5411], ["O", 0.1998, 0.4571, 0.3857], ["O", 0.444, 0.0167, 0.7281], ["Hf", 0.417, 0.7222, 0.5927], ["O", 0.5413, 0.126, 0.5864], ["O", 0.8352, 0.7845, 0.4006], ["O", 0.8116, 0.1101, 0.3346], ["O", 0.4636, 0.8816, 0.6416], ["O", 0.7716, 0.8057, 0.716], ["Ta", 0.6516, 0.6183, 0.7603], ["Ta", 0.4361, 0.2946, 0.826], ["O", 0.3655, 0.5674, 0.6482], ["O", 0.3446, 0.84, 0.4538], ["O", 0.8216, 0.3206, 0.768], ["O", 0.3361, 0.9857, 0.3068], ["Ta", 0.0686, 0.058, 0.8282], ["O", 0.756, 0.9397, 0.6356], ["O", 0.3395, 0.3597, 0.4386], ["O", 0.6666, 0.8733, 0.415], ["Hf", 0.1911, 0.1544, 0.6429], ["O", 0.1964, 0.5063, 0.8033], ["O", 0.1386, 0.4938, 0.712], ["O", 0.017, 0.9843, 0.6835], ["Hf", 0.0913, 0.852, 0.588], ["O", 0.2944, 0.5928, 0.535], ["O", 0.5721, 0.9658, 0.2701], ["Hf", 0.3221, 0.4918, 0.7373], ["Hf", 0.3008, 0.9008, 0.3773], ["O", 0.181, 0.6844, 0.3537], ["O", 0.0628, 0.4493, 0.5884], ["O", 0.3148, 0.0783, 0.4062], ["O", 0.5783, 0.6695, 0.5855], ["O", 0.981, 0.5551, 0.8465], ["O", 0.0927, 0.819, 0.4034], ["O", 0.0955, 0.9279, 0.7763], ["Ta", 0.4508, 0.0388, 0.6552], ["O", 0.6874, 0.4968, 0.605], ["Ta", 0.6003, 0.2047, 0.5208], ["O", 0.868, 0.7855, 0.5861], ["Hf", 0.5006, 0.4877, 0.6307], ["Hf", 0.7723, 0.586, 0.5255], ["O", 0.5902, 0.5676, 0.3671], ["O", 0.33, 0.3541, 0.7871], ["O", 0.2329, 0.762, 0.5796], ["Ta", 0.6714, 0.4422, 0.3348], ["O", 0.9884, 0.9079, 0.8718], ["O", 0.1119, 0.3304, 0.4962], ["O", 0.4554, 0.2197, 0.492], ["O", 0.5658, 0.8551, 0.5352], ["O", 0.0342, 0.6835, 0.7578], ["O", 0.7852, 0.5873, 0.7079], ["O", 0.749, 0.3843, 0.5223], ["O", 0.6892, 0.0274, 0.7421], ["O", 0.1979, 0.3088, 0.692], ["O", 0.9145, 0.3814, 0.3901], ["O", 0.6089, 0.5315, 0.4778], ["O", 0.0153, 0.7425, 0.6611], ["O", 0.8556, 0.5702, 0.3487], ["Ta", 0.5618, 0.6402, 0.2883], ["O", 0.6261, 0.3494, 0.4031], ["H", 0.4014, 0.197, 0.32], ["H", 0.4065, 0.9886, 0.2831], ["H", 0.3593, 0.3822, 0.3023], ["H", 0.5474, 0.7947, 0.2199], ["H", 0.5509, 0.4293, 0.9096], ["H", 0.2377, 0.5522, 0.836], ["H", 0.1136, 0.3084, 0.8499], ["H", 0.2834, 0.9347, 0.8589]]}, "structure_after_r2scan": {"lattice_angstrom": [[11.0, 0.0, 0.0], [-5.5, 9.526, 0.0], [0.0, 0.0, 25.454]], "sites_fractional": [["Mo", 0.1146, 0.6546, 0.0572], ["S", 0.7804, 0.3208, 0.9967], ["S", 0.7814, 0.321, 0.1196], ["Mo", 0.2811, 0.9878, 0.0579], ["S", 0.9473, 0.6546, 0.9963], ["S", 0.9488, 0.6549, 0.1191], ["Mo", 0.114, 0.154, 0.0578], ["S", 0.7809, 0.8212, 0.9964], ["S", 0.7809, 0.8209, 0.1192], ["Mo", 0.2799, 0.4865, 0.0567], ["S", 0.947, 0.1534, 0.9965], ["S", 0.9473, 0.1542, 0.1192], ["Mo", 0.4471, 0.8211, 0.057], ["S", 0.1131, 0.4868, 0.9956], ["S", 0.1146, 0.4878, 0.1185], ["Mo", 0.4471, 0.3207, 0.0583], ["S", 0.1146, 0.9877, 0.9964], ["S", 0.1142, 0.9876, 0.1193], ["Mo", 0.614, 0.6551, 0.0579], ["S", 0.2803, 0.319, 0.9963], ["S", 0.2803, 0.3215, 0.1191], ["Mo", 0.7807, 0.9874, 0.0579], ["S", 0.4478, 0.6544, 0.9956], ["S", 0.4443, 0.653, 0.1173], ["Mo", 0.6142, 0.1544, 0.0583], ["S", 0.281, 0.8221, 0.996], ["S", 0.281, 0.8205, 0.1189], ["Mo", 0.7817, 0.4878, 0.0583], ["S", 0.4479, 0.1546, 0.9968], ["S", 0.4473, 0.1542, 0.1196], ["Mo", 0.9477, 0.8212, 0.0578], ["S", 0.6152, 0.4883, 0.9978], ["S", 0.6143, 0.4887, 0.1195], ["Mo", 0.9471, 0.3205, 0.0577], ["S", 0.6149, 0.9887, 0.9964], ["S", 0.6133, 0.9862, 0.1193], ["O", 0.1103, 0.8095, 0.5142], ["O", 0.2705, 0.1343, 0.838], ["Ta", 0.6722, 0.6834, 0.4297], ["O", 0.6579, 0.5182, 0.2726], ["O", 0.7415, 0.3126, 0.3001], ["Ta", 0.0679, 0.3677, 0.6502], ["O", 0.531, 0.9577, 0.3793], ["Hf", 0.0189, 0.5026, 0.7732], ["O", 0.4887, 0.6642, 0.4536], ["O", 0.8007, 0.758, 0.4977], ["Ta", 0.6467, 0.1811, 0.7494], ["O", 0.5268, 0.4903, 0.7051], ["Ta", 0.8924, 0.2947, 0.3255], ["O", 0.3755, 0.4664, 0.2921], ["O", 0.3909, 0.3025, 0.6138], ["O", 0.6266, 0.2254, 0.6802], ["O", 0.0886, 0.2333, 0.602], ["O", 0.9158, 0.6081, 0.4604], ["Hf", 0.0395, 0.5888, 0.4], ["O", 0.7294, 0.8149, 0.3049], ["Ta", 0.7662, 0.8705, 0.5715], ["O", 0.9596, 0.6137, 0.5732], ["O", 0.5519, 0.6902, 0.2211], ["O", 0.6104, 0.4954, 0.8099], ["O", 0.2287, 0.8394, 0.856], ["Hf", 0.2568, 0.5574, 0.3192], ["O", 0.6189, 0.0747, 0.475], ["O", 0.9159, 0.4312, 0.6617], ["Ta", 0.9686, 0.8173, 0.7235], ["Ta", 0.8435, 0.0211, 0.7096], ["O", 0.068, 0.0218, 0.4663], ["O", 0.4694, 0.7142, 0.3245], ["Ta", 0.4443, 0.2731, 0.417], ["O", 0.059, 0.1959, 0.8701], ["O", 0.9535, 0.0629, 0.7728], ["Ta", 0.6458, 0.9279, 0.3269], ["O", 0.2727, 0.0076, 0.6465], ["O", 0.5141, 0.667, 0.7644], ["Ta", 0.8661, 0.5585, 0.6432], ["Hf", 0.0352, 0.7541, 0.833], ["Ta", 0.5395, 0.8766, 0.4567], ["O", 0.9235, 0.2064, 0.6816], ["O", 0.1217, 0.5579, 0.469], ["Hf", 0.0645, 0.1438, 0.5255], ["Ta", 0.0003, 0.8338, 0.4544], ["O", 0.4497, 0.3634, 0.8954], ["O", 0.1592, 0.0598, 0.5702], ["O", 0.0623, 0.4071, 0.2905], ["O", 0.4567, 0.2933, 0.3335], ["O", 0.8502, 0.7316, 0.791], ["O", 0.8588, 0.0347, 0.5304], ["Hf", 0.2817, 0.4965, 0.4596], ["O", 0.5504, 0.2277, 0.8014], ["Ta", 0.1324, 0.6177, 0.5398], ["O", 0.2037, 0.4871, 0.3876], ["O", 0.4524, 0.0219, 0.7315], ["Hf", 0.4322, 0.7347, 0.5927], ["O", 0.5303, 0.1134, 0.5857], ["O", 0.8597, 0.7835, 0.402], ["O", 0.8277, 0.1042, 0.3332], ["O", 0.4793, 0.8864, 0.646], ["O", 0.7836, 0.8182, 0.7157], ["Ta", 0.6606, 0.6274, 0.7574], ["Ta", 0.4412, 0.3087, 0.8248], ["O", 0.3787, 0.5745, 0.6462], ["O", 0.353, 0.8173, 0.4463], ["O", 0.8303, 0.3301, 0.7665], ["O", 0.3647, 0.9968, 0.3038], ["Ta", 0.0733, 0.0599, 0.8294], ["O", 0.7698, 0.9556, 0.635], ["O", 0.3518, 0.3714, 0.4257], ["O", 0.6823, 0.8676, 0.4142], ["Hf", 0.203, 0.1648, 0.6421], ["O", 0.208, 0.5138, 0.7984], ["O", 0.1488, 0.5058, 0.7067], ["O", 0.0274, 0.9955, 0.6832], ["Hf", 0.1112, 0.8648, 0.5899], ["O", 0.3086, 0.6088, 0.5339], ["O", 0.5912, 0.9646, 0.2672], ["Hf", 0.3318, 0.5034, 0.733], ["Hf", 0.3221, 0.9077, 0.3736], ["O", 0.2013, 0.6974, 0.3441], ["O", 0.0772, 0.4625, 0.5849], ["O", 0.3344, 0.0831, 0.404], ["O", 0.5963, 0.6835, 0.5871], ["O", 0.9938, 0.5587, 0.843], ["O", 0.1166, 0.8116, 0.4058], ["O", 0.1014, 0.9321, 0.7754], ["Ta", 0.4572, 0.0387, 0.6583], ["O", 0.6993, 0.5064, 0.6008], ["Ta", 0.5904, 0.19, 0.5202], ["O", 0.9055, 0.8277, 0.5887], ["Hf", 0.5136, 0.4967, 0.6291], ["Hf", 0.7774, 0.5547, 0.5187], ["O", 0.6183, 0.5716, 0.3663], ["O", 0.3374, 0.3606, 0.7816], ["O", 0.2514, 0.7719, 0.5853], ["Ta", 0.698, 0.4436, 0.3353], ["O", 0.9959, 0.9046, 0.8709], ["O", 0.1519, 0.3268, 0.4965], ["O", 0.4585, 0.226, 0.4911], ["O", 0.5743, 0.8585, 0.5332], ["O", 0.0439, 0.689, 0.7547], ["O", 0.7931, 0.5971, 0.7049], ["O", 0.753, 0.361, 0.5235], ["O", 0.7003, 0.0377, 0.7437], ["O", 0.2084, 0.3213, 0.6875], ["O", 0.9242, 0.37, 0.3908], ["O", 0.6181, 0.5136, 0.4718], ["O", 0.0247, 0.7478, 0.6598], ["O", 0.8836, 0.5683, 0.3493], ["Ta", 0.582, 0.6362, 0.2876], ["O", 0.6415, 0.3468, 0.4017], ["H", 0.4259, 0.2017, 0.3172], ["H", 0.4331, 0.9969, 0.2795], ["H", 0.3729, 0.3793, 0.303], ["H", 0.565, 0.7837, 0.2163], ["H", 0.5323, 0.4401, 0.9113], ["H", 0.2459, 0.5417, 0.8337], ["H", 0.0908, 0.2945, 0.8679], ["H", 0.3008, 0.9362, 0.8532]]}, "definitions": "The barrier for holes is the channel's valence edge less the insulator's, and that for electrons is the insulator's conduction edge less the channel's. By our own rule, the glass's valence edge passes over one filled level for every 20 anions, which in oxides usually puts it 0.2 to 0.7 eV under the highest, and with nitrogen can put it further. Its conduction edge passes over up to as many empty levels that are spread over fewer than ten atoms.", "run_times": ["r²SCAN and HSE06 on the channel in our DFT code, 2 runs (3 to 12 atoms): 8 to 30 s each on 16 vCPUs (AMD EPYC, Intel Xeon).", "melt, quench and vibrations of the glass with PET-MAD, 6 runs (99 atoms): 2,014 to 2,420 s each on 4 vCPUs (AMD EPYC).", "r²SCAN relaxation of the glass in our DFT code, 6 runs (99 atoms): 110 to 450 s each on 16 vCPUs (AMD EPYC, Intel Xeon).", "levels of the glass in our DFT code, once with HSE06 and twice with dielectric-dependent PBE0, 6 runs (99 atoms): 310 to 580 s each on 16 vCPUs (AMD EPYC, Intel Xeon).", "melt and quench of the film with PET-MAD, 16 runs (121 atoms): 1,759 to 2,041 s each on 4 vCPUs (AMD EPYC).", "relaxation of the sheet on the film with PET-MAD and D3, 16 runs (157 atoms): 407 to 778 s each on 4 vCPUs (AMD EPYC, Intel Xeon).", "r²SCAN+rVV10 relaxation of the stack in our DFT code, 16 runs (157 atoms): 81 to 252 s each on 16 vCPUs (AMD EPYC, Intel Xeon)."]}